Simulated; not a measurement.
{"formula": "Sr2CdAsP", "space_group": "Cmc2_1", "property": "refractive index and optical absorption", "method": {"name": "r²SCAN+rVV10 by independent particles, moved to HSE06's gap, without excitons, local fields, phonons or spin–orbit coupling", "program": "dft", "known_error": "In our tests on 54 crystals with direct gaps over 1.2 eV, it missed the refractive index measured below the gap by 3% on average, while Abbe numbers were about a quarter too high, and absorption near the edge was often only half the measured."}, "notes": ["The onsets share the error of HSE06's gap. In our tests on 150 semiconductors to which it gave 1 to 4 eV, HSE06 missed the measured gap by 0.3 eV on average, and was up to about 1 eV too narrow in ionic ones."], "caution": "Some of these results are doubtful; see the notes after them.", "structure": {"cell": {"a": 4.378, "b": 16.57, "c": 7.619}, "sites": [["Sr", "4a", 0, 0.0375, 0], ["Sr", "4a", 0, 0.2069, 0.3516], ["Cd", "4a", 0, 0.4032, 0.1574], ["As", "4a", 0, 0.4358, 0.7955], ["P", "4a", 0, 0.1741, 0.7447]], "relaxed_in": "r²SCAN+rVV10", "starting_structure": "a calculated one, made by putting other elements into a structure from the Materials Project or the Crystallography Open Database and relaxing it with the learned potential PET-OMat"}, "values": {"refractive_index_at_long_wavelengths": 2.91, "electronic_permittivity": 8.46, "refractive_index_at_589_nm": 3.47, "refractive_index_at_589_nm_by_polarisation": {"along a": 3.42, "along b": 3.5, "along c": 3.49}, "birefringence_at_long_wavelengths": 0.054, "birefringence_at_589_nm": 0.074, "abbe_number": null, "onset_of_direct_absorption_at_1_per_μm_eV": 1.62, "onset_above_band_gap_eV": 0.23, "onset_of_direct_absorption_at_10_per_μm_eV": 2.42, "direct_absorption_at_589_nm_per_μm": 4.3, "efficiency_of_an_ideal_solar_cell_0.5_μm_thick_by_direct_absorption_percent": 25.7}, "ground_state": {"method": "r²SCAN+rVV10", "program": "dft", "energy_above_hull_meV_per_atom": 0, "magnetic_order": "none"}, "notes_on_the_results": {"notes": ["Every transition is moved up by 0.30 eV, which makes the least direct gap 1.39 eV, as in HSE06. That is also its band gap.", "The transition across r²SCAN+rVV10's least direct gap, at Γ, is weak: its Kane energy 2|p|²/m is 0.87 eV, as a mean over polarisations (2.6 along a, 0.00 along b and 0.00 along c). The first transition at that point whose mean Kane energy is 1 eV or more lies 0.20 eV higher.", "Some polarisation reaches 1 per μm at 1.60 eV, and at 1.98 eV all of them do, a spread of 0.38 eV. By axis, it is first reached at 1.98 eV along a, 1.60 eV along b and 1.63 eV along c.", "Up to 8 eV, the mean ε₂, smoothed by 0.1 eV, has a peak of 13 at 4.1 eV.", "Light of 589 nm lies above the direct gap, so the index there is the real part of a complex one, which we haven't tested and which can change fast with the wavelength. The mean index rises by 0.3483 from 656 to 486 nm, for an Abbe number of 7.1, which doesn't count, since the crystal absorbs at or near those wavelengths.", "Sunlight (AM1.5G) offers 33.5 mA/cm² above the band gap of 1.39 eV, of which a film 500 nm thick on a mirror, with no reflection at its front, absorbs 25.8. With only the radiative loss of a perfect absorber with that gap, a film's efficiency would be 25.7%.", "The remaining notes are on the crystal's structure and ground state.", "At its size, the gap in r²SCAN+rVV10 is typically 20 to 40% too narrow, by our tests, and can be under half the real one."]}, "run_times": {"this_property": ["HSE06 single point (10 atoms, 48 k-points): 18 s on 16 vCPUs (AMD EPYC).", "r²SCAN+rVV10 single point with independent-particle optics (10 atoms, 60 k-points, 30-point k-mesh for the optics, 130 bands, k·p interpolation between the k-points): 54 s on 4 vCPUs (AMD EPYC).", "r²SCAN+rVV10 single point with independent-particle optics (10 atoms, 60 k-points, 1 k-point for the optics, 36 empty bands): 29 s on 4 vCPUs (AMD EPYC).", "Together these used 10 vCPU-minutes."]}}